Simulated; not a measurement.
{"formula": "Co2InGa", "space_group": "P4/mmm", "property": "magnetic ground state among collinear orders", "method": {"name": "r²SCAN", "program": "dft", "known_error": "On metals of V to Ni other than oxides and halides in our tests, it told rightly whether a magnet has a net moment or is an antiferromagnet in 82 of 96, made strong magnets' net moments 14% too large on average, and gave moments to 13 of 22 that have no magnetic order. Its competing phases and elements may have used any of our builds. Put on one zero, their energies agreed within 0.13 meV per atom in nine of ten, but about one magnetic run in fifty ended in another state."}, "notes": ["The moments are spins alone, and a site's is that within a sphere whose radius is about 0.4 of its atom's shortest bond.", "r²SCAN puts the magnetic metals Cr, Fe and Co too low in energy beside many of their compounds, so one that has been made can seem unstable, most of all where that element is among its competing phases.", "Plain r²SCAN's moments in the antiferromagnetic metals that we tested were about right where the measured ones are large, but 1 to 2 μB too high where those are about 2 μB or less. Plain r²SCAN also gives moments, small or large, to many metals that have no magnetic order."], "caution": "Some of these results are doubtful; see the notes after them.", "structure": {"cell": {"a": 2.983, "c": 6.074}, "sites": [["Co", "2g", 0, 0, 0.2788], ["In", "1c", 0.5, 0.5, 0], ["Ga", "1d", 0.5, 0.5, 0.5]], "relaxed_in": "r²SCAN", "starting_structure": "a calculated one from the Alexandria database"}, "values": {"magnetic_order": "antiferromagnetic", "kind_of_order_is_decided_in_this_method": true, "net_moment_μB_per_formula_unit": 0.0, "site_moments_μB": {"Co": [1.11, -1.11]}, "list_of_orders": [{"order": "the ground state's order (spins opposed in all of the Co–Co pairs at 2.68 Å, half at 2.96 Å and none at 3.40 Å)", "energy_meV_per_magnetic_atom": -19.2}, {"order": "spins opposed in none of the Co–Co pairs at 2.68 Å, half at 2.96 Å and none at 3.40 Å (0.9 μB on Co)", "energy_meV_per_magnetic_atom": -19.0}, {"order": "spins opposed in all of the Co–Co pairs at 2.68 Å, none at 2.96 Å and all at 3.40 Å (0.9 μB on Co)", "energy_meV_per_magnetic_atom": -8.0}, {"order": "spins opposed in all of the Co–Co pairs at 2.68 Å, half at 2.96 Å and all at 3.40 Å", "energy_meV_per_magnetic_atom": -7.4}, {"order": "parallel spins (0.8 μB on Co)", "energy_meV_per_magnetic_atom": 0}]}, "ground_state": {"method": "r²SCAN", "program": "dft", "energy_above_hull_meV_per_atom": 121}, "notes_on_the_results": {"notes": ["By their coarse meshes of k-points, the list's energies can be several meV off.", "Spins are opposed in all of the Co–Co pairs at 2.69 Å and in half at 2.98 Å. The spins form (101) layers 1.2 to 1.5 Å apart, two up and two down.", "This is the lowest state found from 14 collinear starts. The list's distances and energies, per Co, are from rougher runs with fewer k-points, on the structure relaxed from parallel spins. With the two compared states relaxed and with the full k-points, this state lies 28 meV per Co below parallel spins. The list leaves out further states, from −2.1 up.", "In its magnetic order, a distortion strains the crystal by up to 2.0%, which is averaged out in the structure that is given."]}}